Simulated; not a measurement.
{"formula": "Rb3Mn2I2Br5", "space_group": "I4/mmm", "property": "magnetic ordering temperature, exchange couplings and magnons", "method": {"name": "r²SCAN+U+rVV10 (U = 1.7 eV on Mn) fit to collinear orders' energies, with a classical Monte Carlo", "program": "The DFT code and UppASD 6.0.2", "known_error": "On oxides and fluorides with a U it was mostly too low, and came within a quarter of the measured ordering temperature for 7 of 9 in our first test but only 1 of 11 in a second, where it gave 0.1 to 2 times the measured one, and it was far too high for a ferromagnetic iodide."}, "notes": ["The couplings are from the energies of collinear orders, with the relaxed crystal held. 13 runs were made, in cells of up to 24 atoms. The k-meshes have 15 to 25 points.", "The Curie–Weiss temperature is much rougher than an ordering temperature, and can have the wrong sign where couplings compete.", "A coupling's neighbours are the number of such pairs that an atom of its first site has, on average.", "With the same couplings, quantum spins S would have mean-field and Curie–Weiss temperatures (S + 1)/S times as large as these classical ones.", "With a U the couplings and magnons may still be too strong. Classical spins order too low, which can hide that in the temperature.", "The values leave out spin–orbit coupling.", "The remaining notes are on the crystal's structure and ground state.", "In our tests on five chlorides and bromides, the gap in r²SCAN with a U was up to 1.5 eV too narrow.", "With spin–orbit coupling a gap in r²SCAN+U+rVV10 is usually too narrow, so it needn't be nearer the real one than the gap without.", "r²SCAN+U+rVV10 can choose the wrong magnetic order, or give one to a crystal that really has none."], "caution": "Some of these results are doubtful; see the notes after them.", "values": {"neel_temperature_K": 46, "mean_field_temperature_K": 94, "curie_weiss_temperature_K": -130, "model_keeps_the_order": true, "magnon_bandwidth_meV": 9.5, "fastest_magnon_speed_km_per_s": 5.1, "mean_spins_with_what_they_induce_μB": {"Mn": 5.0}, "chief_couplings": [{"pair": "Mn–Mn", "distance_Å": 5.35, "neighbours": 4, "spins": "opposed", "J_meV": -5.92}, {"pair": "Mn–Mn", "distance_Å": 5.44, "neighbours": 1, "spins": "opposed", "J_meV": -5.32}, {"pair": "Mn–Mn", "distance_Å": 7.56, "neighbours": 4, "spins": "parallel", "J_meV": -0.47}, {"pair": "Mn–Mn", "distance_Å": 7.62, "neighbours": 4, "spins": "parallel", "J_meV": -0.68}]}, "structure": {"cell": {"a": 5.348, "c": 28.402}, "sites": [["Rb", "2a", 0, 0, 0], ["Rb", "4e", 0, 0, 0.1746], ["Mn", "4e", 0, 0, 0.4043], ["I", "4e", 0, 0, 0.3035], ["Br", "2b", 0, 0, 0.5], ["Br", "8g", 0, 0.5, 0.091]], "relaxed_in": "r²SCAN+U+rVV10 (U = 1.7 eV on Mn)", "starting_structure": "a calculated one from the Alexandria database"}, "ground_state": {"method": "r²SCAN+U+rVV10", "program": "dft", "energy_above_hull_meV_per_atom": 0, "magnetic_order": "antiferromagnetic"}, "notes_on_the_results": {"notes": ["They are fitted to E = −Σ J e·e over pairs of unit vectors, so a positive J favours parallel spins. There are 6 couplings, out to 9.5 Å, which take in those of longer bonds. Of the couplings, 2 are too small to tell from none, and taken as none. The fit misses the energies by 0.12 meV per spin, where those energies span 29 meV per spin.", "All of one atom's couplings add up to: Mn +24.4 meV. In such a sum each counts as positive where it favours this order. In the model, parallel spins lie 29 meV per spin above this order, with the structure held.", "In the model this order is stable against every small turn, so no spiral, canting or other order lies lower.", "In one direction its order has next to no stiffness, since its layers or chains are hardly coupled or since couplings cancel, and a lone layer or chain of such spins never quite orders. So the Monte Carlo's figure is only an estimate: the temperature at which the order spreads across the finite sample that was simulated, or across one of its layers. Whether and where the real crystal orders would depend on its anisotropy and on quantum fluctuations, which are left out.", "The magnons are from linear spin-wave theory without anisotropy. The long waves' speed in the slowest direction couldn't be settled."]}, "run_times": {"this_property": ["r²SCAN+U+rVV10 single point, 11 runs (24 atoms, spin-polarised): from 10 s to 29 s (both of those: 15 k-points) on 16 vCPUs (Intel Xeon), summing to 2.7 min.", "r²SCAN+U+rVV10 single point, 2 runs (12 atoms, 25 k-points, spin-polarised): 19 to 24 s each on 4 vCPUs (Intel Xeon).", "UppASD, classical Heisenberg Monte Carlo temperature scan with the model's ground state and spin waves (4 spins and 26 couplings per cell, supercells of some thousands of spins): 25 s on 16 vCPUs (Intel Xeon).", "Together these used 53 vCPU-minutes."]}}